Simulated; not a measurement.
{"formula": "Ba6Zn5In", "space_group": "Cmmm", "property": "electric field gradients and quadrupole couplings", "method": {"name": "r²SCAN", "program": "dft", "known_error": "In our tests on 74 crystals, 83 quadrupole couplings of various elements lay typically 10% from the measured ones, and within 25% four times in five, though small ones can be far off."}, "notes": ["The gradients are for atoms at rest. Vzz is the tensor's principal value of largest size. A coupling is the size of eQVzz/h, for the isotope's tabulated quadrupole moment Q (Stone, IAEA, INDC(NDS)-0833, 2021). A site's number counts its element's sites in the structure's order.", "Spin–orbit coupling is left out, which can move the gradients at and beside In. In our tests it moved some heavy elements' by next to nothing, and Bi's in Bi₂Se₃ by over half."], "values": {"sites": {"Ba1": {"Vzz_1e21_V_per_m2": -2.22, "asymmetry": 0.5, "isotope": "137Ba", "quadrupole_coupling_size_MHz": 12.7, "highest_NQR_line_MHz": 6.59}, "Ba2": {"Vzz_1e21_V_per_m2": -2.58, "asymmetry": 0.16, "isotope": "137Ba", "quadrupole_coupling_size_MHz": 14.7, "highest_NQR_line_MHz": 7.4}, "Zn1": {"Vzz_1e21_V_per_m2": -1.85, "asymmetry": 0.19, "isotope": "67Zn", "quadrupole_coupling_size_MHz": 5.46, "highest_NQR_line_MHz": 1.63}, "Zn2": {"Vzz_1e21_V_per_m2": -0.87, "asymmetry": 0.31, "isotope": "67Zn", "quadrupole_coupling_size_MHz": 2.55, "highest_NQR_line_MHz": 0.752}, "Zn3": {"Vzz_1e21_V_per_m2": -0.89, "asymmetry": 0.21, "isotope": "67Zn", "quadrupole_coupling_size_MHz": 2.61, "highest_NQR_line_MHz": 0.776}, "In": {"Vzz_1e21_V_per_m2": -2.9, "asymmetry": 0.4, "Vzz_axis": "along c", "isotope": "115In", "quadrupole_coupling_size_MHz": 54.1, "highest_NQR_line_MHz": 8.9}}}, "structure": {"cell": {"a": 5.795, "b": 17.41, "c": 8.283}, "sites": [["Ba", "4k", 0, 0, 0.2408], ["Ba", "8n", 0, 0.3308, 0.2481], ["Zn", "2b", 0.5, 0, 0], ["Zn", "4i", 0, 0.1669, 0], ["Zn", "4j", 0, 0.1598, 0.5], ["In", "2c", 0.5, 0, 0.5]], "relaxed_in": "r²SCAN", "starting_structure": "a calculated one from the Alexandria database"}, "ground_state": {"method": "r²SCAN", "program": "dft", "energy_above_hull_meV_per_atom": 44, "magnetic_order": "none"}, "notes_on_the_results": {"notes": ["By Löwdin's projections, In's p orbital along the axis of Vzz holds 0.78 electrons, and the two across it 0.76 each on average. These counts move charge from anions to cations, so they compare only between sites with like neighbours, and to about 0.03 electron. In our tests an imbalance of under 0.2 electron followed the gradient poorly.", "At Ba1, Ba2, Zn1, Zn2 and Zn3, a coarser mesh of k-points may change the gradient by up to a quarter, or by 0.04 × 10²¹ V/m² where it is small."]}, "run_times": {"this_property": ["r²SCAN single point with electric field gradients (12 atoms, 480 k-points): 24 s on 16 vCPUs (AMD EPYC).", "r²SCAN single point with electric field gradients (12 atoms, 192 k-points): 31 s on 4 vCPUs (AMD EPYC).", "r²SCAN single point (12 atoms, 216 k-points): 23 s on 16 vCPUs (AMD EPYC).", "Together these used 15 vCPU-minutes."]}}